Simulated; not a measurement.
{"formula": "Ta6GaSb", "space_group": "Pm-3", "property": "relaxed structure and formation energy", "method": {"name": "r²SCAN", "program": "dft", "known_error": "On alloys and other crystals with few anions or none in our tests, it missed measured formation enthalpies by 0.05 eV per atom and volumes by 1.5% on average. Its competing phases and elements may have used any of our builds. Put on one zero, their energies agreed within 0.13 meV per atom in nine of ten, but about one magnetic run in fifty ended in another state."}, "notes": ["A learned potential took the relaxation's first steps, and DFT finished it. No distortion of lower symmetry was looked for, except any that an order of spins or orbitals brings, so the crystal may be unstable against one.", "The values with spin–orbit coupling rest on a further run, with no atom moved. All the others leave it out.", "The hull is built from a list of measured and predicted phases of these elements, in the same method. Most of those were relaxed by a learned potential and then loosely by DFT, which in a few left the potential's cell as it was.", "In our tests the cohesive energies of 22 transition metals missed by 0.4 eV per atom on average, and a compound carries its elements' errors in proportion.", "The states at the Fermi level are averaged over about 0.1 eV.", "The formation energy is relative to bcc Ta, α-Ga and rhombohedral Sb.", "Our list of phases has no other structure of this formula, so none was compared."], "structure": {"cell": {"a": 5.223}, "sites": [["Ta", "6f", 0.2487, 0, 0.5], ["Ga", "1a", 0, 0, 0], ["Sb", "1b", 0.5, 0.5, 0.5]], "relaxed_in": "r²SCAN", "before_relaxation": {"source": "a calculated one, made by putting other elements into a structure from the Materials Project or the Crystallography Open Database and relaxing it with the learned potential PET-OMat", "space_group": "Pm-3", "cell": {"a": 5.256}, "sites": [["Ta", "6f", 0.2482, 0, 0.5], ["Ga", "1a", 0, 0, 0], ["Sb", "1b", 0.5, 0.5, 0.5]]}}, "values": {"formation_energy_eV_per_atom": -0.136, "energy_above_hull_meV_per_atom": 76, "cohesive_energy_eV_per_atom": 6.78, "band_gap_eV": 0.0, "states_at_fermi_level_per_eV_per_atom": 1.27, "unenhanced_sommerfeld_coefficient_mJ_per_K2_per_mol_of_atoms": 3.0, "density_g_per_cm3": 14.89, "volume_Å3_per_atom": 17.81, "magnetic_order": "none", "formation_energy_with_spin_orbit_eV_per_atom": -0.141, "band_gap_with_spin_orbit_eV": 0.0, "states_at_fermi_level_with_spin_orbit_per_eV_per_atom": 1.29, "dimensions_of_bonding": 3, "is_polar": false, "nearest_neighbours_Å": {"Ta–Ta": 2.6, "Ta–Ga": 2.92, "Ta–Sb": 2.92}, "neighbours": {"Ta": "10 Ta (1 at 2.60, 1 at 2.62 and 8 at 3.20 Å), 2 Ga at 2.92 Å and 2 Sb at 2.92 Å", "Ga": "12 Ta at 2.92 Å [icosahedron]", "Sb": "12 Ta at 2.92 Å [icosahedron]"}, "lowest_mixture_of_other_formulas": [{"formula": "Ta7Sb", "space_group": "F4_132", "share_of_atoms": 0.375, "formation_energy_eV_per_atom": -0.125, "structure_is_from": "our own calculations"}, {"formula": "Ta3Ga2", "space_group": "P4/mbm", "share_of_atoms": 0.312, "formation_energy_eV_per_atom": -0.364, "structure_is_from": "the Materials Project"}, {"formula": "Ta3Sb", "space_group": "Pm-3n", "share_of_atoms": 0.312, "formation_energy_eV_per_atom": -0.164, "structure_is_from": "the Materials Project"}], "energy_above_that_mixture_meV_per_atom": 76}, "notes_on_the_results": {"notes": ["No lower state came from starting with parallel or opposed spins."]}, "run_times": {"relaxation_and_ground_state": ["The learned potential PET-MAD, first guess at the structure, which DFT may not use (8 atoms): 12 s on 4 vCPUs (Intel Xeon).", "r²SCAN single point, 12 runs: from 6 s (8 atoms, 250 k-points, light settings) to 37 s (16 atoms, 128 k-points, spin-polarised, light settings) on 4 vCPUs, summing to 3.0 min.", "r²SCAN relaxation (8 atoms, 250 k-points, 4 steps): 11 s on 4 vCPUs (Intel Xeon 6975P-C).", "r²SCAN single point with band energies (8 atoms, 432 k-points, bands at 100 k-points): 23 s on 4 vCPUs (Intel Xeon Platinum 8488C).", "r²SCAN single point with density of states (8 atoms, 128 k-points, 1,024-point k-mesh for the density of states): 14 s on 4 vCPUs (Intel Xeon Platinum 8488C).", "r²SCAN+SOC single point with density of states (8 atoms, 128 k-points, 1,024-point k-mesh for the density of states): 27 s on 4 vCPUs (Intel Xeon 6975P-C).", "Together these used 18 vCPU-minutes."]}}